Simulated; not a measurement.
{"formula": "Sr2NH", "space_group": "R-3m", "property": "relaxed structure and formation energy", "method": {"name": "r²SCAN", "program": "dft", "known_error": "On compounds other than oxides and halides in our tests, it missed measured formation enthalpies by 0.06 eV per atom and volumes by 1.6% on average. Its competing phases and elements may have used one too. Put on one zero, their energies agreed within 0.13 meV per atom in nine of ten, but about one magnetic run in fifty ended in another state."}, "notes": ["A learned potential took the relaxation's first steps, and DFT finished it. No distortion of lower symmetry was looked for, except any that an order of spins or orbitals brings, so the crystal may be unstable against one.", "The hull is built from a list of measured and predicted phases of these elements, in the same method. Most of those were relaxed by a learned potential and then loosely by DFT, which in a few left the potential's cell as it was.", "The formation energy leaves out zero-point energy, which matters with so much hydrogen.", "The formation energy is relative to fcc Sr (ferromagnetic in r²SCAN, unlike the real metal; the moments lower that metal by about 8 meV per Sr atom), N₂ molecules and H₂ molecules.", "The gap in r²SCAN is typically 20 to 30% too narrow, by our tests."], "caution": "Some of these results are doubtful; see the notes after them.", "structure": {"cell": {"a": 3.806, "c": 18.932}, "sites": [["Sr", "6c", 0, 0, 0.2615], ["N", "3a", 0, 0, 0], ["H", "3b", 0, 0, 0.5]], "relaxed_in": "r²SCAN", "before_relaxation": {"source": "a calculated one from the Materials Project", "space_group": "R-3m", "cell": {"a": 3.813, "c": 18.907}, "sites": [["Sr", "6c", 0, 0, 0.2613], ["N", "3a", 0, 0, 0], ["H", "3b", 0, 0, 0.5]]}}, "values": {"formation_energy_eV_per_atom": -0.766, "energy_above_hull_meV_per_atom": 0, "cohesive_energy_eV_per_atom": 3.44, "band_gap_eV": 2.11, "gap_is_direct": true, "least_direct_gap_eV": 2.11, "density_g_per_cm3": 3.99, "volume_Å3_per_atom": 19.79, "magnetic_order": "none", "dimensions_of_bonding": 3, "is_polar": false, "nearest_neighbours_Å": {"Sr–N": 2.58, "Sr–H": 2.84}, "neighbours": {"Sr": "3 N at 2.58 Å and 3 H at 2.84 Å [SrN₃H₃ octahedron, uneven bonds, angles 84 to 95°]", "N": "6 Sr at 2.58 Å", "H": "6 Sr at 2.84 Å"}, "shortest_distances_of_other_pairs_Å": {"Sr–Sr": 3.5}, "lowest_mixture_of_other_formulas": [{"formula": "Sr4N2H", "space_group": "R-3m", "share_of_atoms": 0.7, "formation_energy_eV_per_atom": -0.728, "structure_is_from": "Alexandria"}, {"formula": "SrH2", "space_group": "Pnma", "share_of_atoms": 0.15, "formation_energy_eV_per_atom": -0.661, "structure_is_from": "the Materials Project"}, {"formula": "SrNH", "space_group": "Pnma", "share_of_atoms": 0.15, "formation_energy_eV_per_atom": -0.82, "structure_is_from": "the Materials Project"}], "energy_above_that_mixture_meV_per_atom": -33}, "notes_on_the_results": {"notes": ["Through its 3 N and 3 H, Sr shares edges with 12 Sr, and corners with 6 Sr (Sr–N/H–Sr 180°).", "Another structure of this formula, one built by analogy with a form of Ca₂NH, in space group Fd-3m, lies 3 meV per atom above the crystal, which counts as a tie, and has nearly the same volume.", "The relaxed crystal is itself among the listed phases, one from the Materials Project, and the Materials Project or the COD lists a sample in its space group.", "No moments survive from a start with parallel spins.", "The band gap is direct, at the zone-boundary point k = (0.5, 0, 0.5). The valence bands are as high at a point near k = (0.22, 0.22, 1.5), to within 0.01 eV. Here k is in the reciprocal axes of the conventional cell."]}, "run_times": {"relaxation_and_ground_state": ["r²SCAN single point (4 atoms, 108 k-points, spin-polarised): 4 s on 4 vCPUs (Intel Xeon).", "r²SCAN relaxation, 2 runs (4 atoms): 5 s (108 k-points, 6 steps) and 5 s (500 k-points, 2 steps) on 4 vCPUs (Intel Xeon).", "r²SCAN single point with band energies, 3 runs (4 atoms, 108 k-points): from 3 s (bands at 13 k-points) to 6 s (bands at 100 k-points) on 4 vCPUs (Intel Xeon), summing to 13 s.", "Together these used 1.8 vCPU-minutes."]}}